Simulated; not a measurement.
{"formula": "LiAg2CuCl6", "space_group": "P1", "property": "magnetic ground state among collinear orders", "method": {"name": "r²SCAN", "program": "dft", "known_error": "On oxides and halides that come out as metals without a U in our tests, it told rightly whether a magnet has a net moment or is an antiferromagnet in 25 of 44, and gave moments to 32 of 38 that have no magnetic order. Its competing phases and elements may have used any of our builds. Put on one zero, their energies agreed within 0.13 meV per atom in nine of ten, but about one magnetic run in fifty ended in another state."}, "notes": ["The moments are spins alone, and a site's is that within a sphere whose radius is about 0.4 of its atom's shortest bond.", "A label such as Ag1 counts that element's sites, in the structure's order.", "The polarisation is averaged over about 0.1 eV, and is negative since it favours the spin of the negative moments.", "r²SCAN binds monovalent Cu in halides too weakly against divalent Cu and the metal, by 0.3 to 0.5 eV for each Cu atom in our tests against measurement. So it makes the real CuCl, CuBr and CuI unstable, and halides with less Cu too stable.", "Without a U, r²SCAN can turn an insulating oxide or halide with moments into a metal.", "r²SCAN can give a metal moments that are too large, or that the real one lacks, and can choose the wrong order."], "caution": "Some of these results are doubtful; see the notes after them.", "structure": {"cell": {"a": 6.374, "b": 6.416, "c": 6.778, "alpha": 69.23, "beta": 63.16, "gamma": 64.89}, "sites": [["Li", "1a", 0, 0, 0], ["Ag", "1a", 0.2604, 0.279, 0.1399], ["Ag", "1a", 0.775, 0.7968, 0.6034], ["Cu", "1a", 0.4495, 0.4693, 0.5642], ["Cl", "1a", 0.0954, 0.3734, 0.8042], ["Cl", "1a", 0.1608, 0.8779, 0.3212], ["Cl", "1a", 0.3765, 0.69, 0.8126], ["Cl", "1a", 0.5491, 0.2459, 0.3222], ["Cl", "1a", 0.6967, 0.0429, 0.8529], ["Cl", "1a", 0.8113, 0.5617, 0.354]], "relaxed_in": "r²SCAN", "starting_structure": "a calculated one from the Alexandria database"}, "values": {"magnetic_order": "ferrimagnetic", "kind_of_order_is_decided_in_this_method": false, "net_moment_μB_per_formula_unit": 0.01, "magnetisation_T": 0.0, "site_moments_μB": {"Ag1": 0.08, "Ag2": 0.3, "Cu": -0.54, "Cl1": -0.05, "Cl2": 0.11, "Cl4": -0.06, "Cl5": 0.11}, "spin_polarisation_at_fermi_level_percent": -3, "list_of_orders": [{"order": "the ground state's order (spins opposed in all of the Ag2–Cu pairs at 3.66 Å, all at 3.83 Å, all at 3.88 Å and all at 5.74 Å)", "energy_meV_per_magnetic_atom": 0}, {"order": "spins opposed in all of the Ag2–Cu pairs at 3.66 Å, all at 3.83 Å, none at 3.88 Å and none at 5.74 Å", "energy_meV_per_magnetic_atom": 1.7}, {"order": "spins opposed in none of the Ag2–Cu pairs at 3.66 Å, all at 3.83 Å, none at 3.88 Å and all at 5.74 Å", "energy_meV_per_magnetic_atom": 4.0}, {"order": "spins opposed in all of the Ag2–Cu pairs at 3.66 Å, all at 3.83 Å, all at 3.88 Å and none at 5.74 Å", "energy_meV_per_magnetic_atom": 5.4}]}, "ground_state": {"method": "r²SCAN", "program": "dft", "energy_above_hull_meV_per_atom": 42}, "notes_on_the_results": {"notes": ["Another order lies about as low in the rougher runs, and the net moment is small, so the kind of order isn't decided.", "By their coarse meshes of k-points, the list's energies can be several meV off.", "Spins are opposed in all of the Ag2–Cu pairs at 3.66 Å and in all at 3.83 Å.", "This is the lowest state found from 14 collinear starts. The list's distances and energies, per magnetic atom, are from rougher runs with fewer k-points, on the structure relaxed from parallel spins. Some spins of a parallel start turned over by themselves, so there is no relaxed parallel state to compare with. One of the rougher runs did end with its spins parallel, at +14.4 on the list's scale. The list leaves out further states, from +6.8 up. The atoms that count as magnetic here are half of the Ag and all of the Cu.", "It isn't a half-metal: the spin of the positive moments has a gap of 0.50 eV, but the bands that touch have opposite spins."]}}